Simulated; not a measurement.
{"formula": "BaSrHfZrO6", "space_group": "F-43m", "property": "spin–orbit splittings at the band edges", "method": {"name": "r²SCAN with spin–orbit coupling", "program": "dft", "known_error": "In our tests on 11 semiconductors with no atom heavier than tellurium, r²SCAN's split-off energies were typically 5% under the measured ones (in Carrier and Wei, arXiv:cond-mat/0403409), while its gaps are usually too narrow, and its spin splittings have had only one test against measurement (Sakano et al., arXiv:1205.3005)."}, "notes": ["The bands, and so the gap, were made self-consistent with spin–orbit coupling, with no atom moved.", "The remaining notes are on the crystal's structure and ground state.", "The gap in r²SCAN is typically 20 to 30% too narrow, by our tests."], "caution": "The crystal's structure or ground state is in some doubt; see the notes after the results.", "structure": {"cell": {"a": 8.326}, "sites": [["Ba", "4a", 0, 0, 0], ["Sr", "4b", 0.5, 0.5, 0.5], ["Hf", "4c", 0.25, 0.25, 0.25], ["Zr", "4d", 0.75, 0.75, 0.75], ["O", "24g", 0.0009, 0.25, 0.25]], "relaxed_in": "r²SCAN", "starting_structure": "a calculated one from the Materials Project"}, "values": {"r²SCAN_gap_without_the_coupling_eV": 4.02, "r²SCAN_gap_with_the_coupling_eV": 3.97, "valence_top_at": "Γ", "conduction_bottom_at": "Γ", "valence_spin_splitting_meV": 0, "conduction_split_off_energy_eV": 0.16, "conduction_spin_splitting_meV": 0}, "ground_state": {"method": "r²SCAN", "program": "dft", "energy_above_hull_meV_per_atom": 26, "magnetic_order": "none"}, "notes_on_the_results": {"notes": ["Without the coupling, the valence edge at Γ is a threefold level. With it, the second pair of levels there lies under 1 meV lower than the first, and the third 18 meV lower. The closest fit to one threefold level has a split-off energy of 18 meV. That doesn't count as a value, since without the coupling another level lies only 224 meV beyond it, and may be among those pairs.", "Without the coupling, the conduction edge at Γ is a threefold level. With it, the edge there is fourfold, counting spins, and a twofold level lies 158 meV higher, which is the split-off energy.", "Spins at the valence edge: the band's two branches lie within 1 meV of each other. At Γ the level is fourfold, or nearly, so no one linear coefficient describes it.", "Spins at the conduction edge: the band's two branches lie within 1 meV of each other. At Γ the level is fourfold, or nearly, so no one linear coefficient describes it.", "The remaining notes are on the crystal's structure and ground state.", "Another structure of this formula, one from the Materials Project in space group P2_1, lies 14 meV per atom below the crystal."]}, "run_times": {"this_property": ["r²SCAN+SOC single point with band energies (10 atoms, 4×4×4 k-mesh, with a search for the band edges over many further k-points): 14 s on 16 vCPUs (AMD EPYC)."]}}